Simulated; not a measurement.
{"fragment": "Si2Cl6", "formula": "Si2Cl6", "covered_by": "(EtCp)*, 3 in the cell, or 1.9 a nm²", "abbreviations": {"EtCp": "ethylcyclopentadienyl, C7H9"}, "face": "CoSi(100)", "about": "Part of a network of reactions for the thermal atomic layer deposition of CoSi on itself. The slab was cut from the crystal at rev-vdW-DF2's lattice (a = 4.419 Å), and is 7.5 Å thick, with its lowest 50% of atoms held and Co and Si outermost. In rev-vdW-DF2 it had the lowest surface energy, by only 1 to 3%, of 29 endings of 6 low-index faces that aren't polar, each in its smallest cell, at chemical potentials midway between those of the film's equilibria with its two neighbouring solids. In rev-vdW-DF2's tests of this slab with Cl, CO and an adatom, a finer k-mesh than the energies' moved an energy of adsorption by up to 0.008 eV (0.5%), a wider cell (where the site was the same) by 0.005 eV (0.3%), and more held layers by 0.01 eV (0.7%), where the percentages are of those energies' mean size. The clean slab has no moment in rev-vdW-DF2, but r²SCAN+rVV10 has a magnetic state that is 20 meV an atom lower, which isn't used.", "method": "Plane-wave PAW DFT in our DFT code. rev-vdW-DF2 made the structures and vibrations, from starts that learned potentials proposed, and r²SCAN+rVV10, optB88-vdW and RPBE are single points on those structures. optB88-vdW is close kin to rev-vdW-DF2, so their agreement shows little. RPBE has no dispersion, so it binds large fragments too weakly, to the slab and to each other. A star marks what is adsorbed. Energies are electronic, with no zero-point energy unless they say so. PET-MAD ran with D3 dispersion. The slab is Co64Si64, with its lowest 64 atoms held, in a cell of 1.56 nm² by 27.5 Å, with a dipole correction. Its k-mesh is 2×2 shifted for structures and 2×2 shifted for energies, which are extrapolated from a Gaussian smearing of 0.2 eV. Each energy had a search for lower electronic states. rev-vdW-DF2's also tested for a magnet, and the other methods have spin only where it found one. In a bond or a structure the slab's atoms are marked (s) and the layer's (l), and z is from the slab's highest atom under the layer alone. Atoms count as bonded within 1.22 times the sum of their covalent radii plus 0.1 Å, and hollows of different stacking aren't told apart. Wavenumbers are with the slab held still, so by the reduced mass the stretch of a bond to one of its atoms is too low, by up to about half where that atom is much the lighter. The layer is held still too, so the stretch of a heavy atom's bond to one of its light atoms can be several times too low. The layer's copies are spectators, and whatever the equation names is added to them. Every structure has that same count, which stay whole on the slab but are arranged anew, and its energy is taken against the layer alone, as its own search arranged it, which needn't be the lowest way. What is added can squeeze the spectators into the rest of a small cell, which can cost more than on a wide face at this coverage. Only a metal atom that is added, bare or in a complex, may bond to spectators, and not if one of its ligands is their like. Any other bond to one counts as another species, and so as another step. Whether such a layer would form, or last at a process's temperature, isn't tested here.", "the_layer_alone_in_rev-vdW-DF2": {"copies_by_their_bonds": {"C to 1 Co (×2); C to 1 Si": 3}}, "known_errors": ["Against 9 binding energies of H, O and small molecules on Ru, Rh and Ir, derived from measurements, the mean absolute error was 0.33 eV (29% of the mean size) in rev-vdW-DF2, 0.49 (43%) in r²SCAN+rVV10, 0.33 (29%) in optB88-vdW and 0.29 (25%) in RPBE. In rev-vdW-DF2, all of them were too strong. RPBE's error is mostly that of NH₃ and two alkanes, which it binds too weakly or not at all. In rev-vdW-DF2, 7 differences between them of over 0.2 eV (0.61 on average) were 25% off, and 100% had the right sign. So rev-vdW-DF2 missed our pass mark (0.2 eV and 25%, with differences under 50% off and 85% right in sign). Trends between faces are barely tested. No measured case had a halogen, a precursor or a large ligand, or was on Mo or a compound.", "That check is of clean faces. Among spectators only two values were checked, water's binding among O on Ru and CO's barrier to burning among O on Rh (with 0.44 of a layer, against the measured 0.5), and the mean absolute error was 0.18 eV (20% of the mean size) in rev-vdW-DF2, 0.33 (37%) in r²SCAN+rVV10, 0.18 (21%) in optB88-vdW and 0.27 (30%) in RPBE. These are too few for a pass.", "A lower arrangement may exist. A fragment that is no step's reactant has seldom had such a start.", "Of 161 random states and tops on covered faces, a search twice as long from another seed found one lower by over 0.1 eV for 29 (18%), by 1.12 eV at most, and only a higher one for 25. It found one for 1 of the 2 that had none.", "In 14 random cases with no spin in the narrower cells, VASP's r²SCAN+rVV10 gave the saddles' heights over their two ends within 0.008 eV of this program's on average (1.0% of their mean size), and 0.04 eV at worst."], "search": "The learned potential PET-MAD relaxed 56 starts, and then 32 changes to the lowest. The starts brought the free molecule down onto the layer or into a hole in it, or took its poses from the clean face, so a lower form may lie behind a barrier. Some were set aside, as it broke up (1 start). Another learned potential relaxed the lowest again. DFT relaxed 4 of the proposed structures.", "reaction": "Si2Cl6(g) → Si2Cl6*", "its_energy_eV": {"covered": {"rev-vdW-DF2": -1.45, "r²SCAN+rVV10": -1.48, "optB88-vdW": -1.68, "RPBE": 0.66, "range": "2.34 eV, 178% of their mean size (0.23 eV without RPBE)", "signs": "differ, but only by RPBE's"}, "clean": {"rev-vdW-DF2": -1.74, "r²SCAN+rVV10": -1.86, "optB88-vdW": -1.77, "RPBE": 0.14}}, "rise_from_the_clean_face_eV": {"rev-vdW-DF2": 0.3, "r²SCAN+rVV10": 0.38, "optB88-vdW": 0.1, "RPBE": 0.52, "range": "0.42 eV, 129% of their mean size (0.28 eV without RPBE)", "signs": "agree"}, "entrance": "PET-MAD pressed the molecule through the layer onto the slab and lifted it off in several ways, and DFT relaxed only the highest point of the lowest one or two, with the height of its centre held and springs that keep its bonds from stretching far, which can raise it. A point whose layer then moved by over 0.8 Å is passed over, so the easiest way in may be lower. It lay 6.3 Å from the slab, and at -0.23 eV against the free molecule in rev-vdW-DF2. So no clear barrier over the gas was seen, but the potential may hide one further in. The layer moved by up to 0.4 Å in that relaxation, so a point further in may lie higher.", "in_rev-vdW-DF2": {"bonded": "Si to 1 Co; Cl to 1 Co (×2)", "bonded_on_the_clean_face": "Cl to 1 Co (×3); Si to 1 Co", "bonds_to_the_slab_Å": {"Si2–Co(s)": [2.25], "Cl3–Co(s)": [2.28], "Cl4–Co(s)": [2.36]}, "own_bonds_Å": {"Cl1–Si2": 2.13, "Si2–Cl3": 2.31, "Si2–Cl4": 2.43, "Si2–Si5": 2.38, "Si5–Cl6": 2.06, "Si5–Cl7": 2.09, "Si5–Cl8": 2.07}, "bader_charge_e": -0.76, "bader_charges_e": {"Cl1": -0.72, "Si2": 1.41, "Cl3": -0.64, "Cl4": -0.58, "Si5": 1.95, "Cl6": -0.72, "Cl7": -0.74, "Cl8": -0.73}, "work_function_eV": {"the_layer_alone": 4.06, "with_it": 4.71}, "wavenumbers_cm-1": "20 32 42 62 74 93 102 103 120 130 154 166 175 188 194 225 233 255 285 366 444 512 530 552", "to_the_nearest_spectators_Å": ["Cl3–H(l) 2.46", "Cl4–H(l) 2.61", "Cl4–C(l) 3.41"], "structure_Å": "Cl1 0.00 0.00 3.15; Si2 1.37 -1.25 2.09; Cl3 -0.12 -3.02 2.01; Cl4 3.13 0.43 2.11; Si5 2.59 -2.20 3.90; Cl6 3.08 -0.87 5.39; Cl7 4.38 -3.02 3.18; Cl8 1.61 -3.77 4.85; Co(s) 2.23 -0.50 0.14; Co(s) -0.77 -3.56 -0.11; H(l) -1.79 -4.65 2.80; H(l) 5.63 -0.24 2.39; C(l) 2.99 3.83 1.96"}, "notes": ["Some of the clean face's values are from a cell of another width."], "doubts": ["Some of these results are doubtful; see the notes after them."], "notes_on_the_results": {"doubts": ["In rev-vdW-DF2 2 of 5 starts of Si2Cl6* on the clean face didn't stay as they were. The lowest of those became SiCl2SiCl3* + Cl*, 0.03 eV above the given state, which may be short-lived."]}, "run_times": ["a search for a fragment's layers with the learned potential PET-MAD (288 atoms): 15,707 s on 16 vCPUs (AMD EPYC).", "anneals by molecular dynamics, and relaxations with a learned potential, and not DFT (176 atoms): 137 s on one shared H100.", "relaxations with a learned potential, and not DFT, 2 runs (176 to 184 atoms): 2 s each on one shared H100.", "rev-vdW-DF2 relaxation of a slab in our DFT code, 8 runs (176 to 184 atoms): 297 to 622 s each on 16 vCPUs (AMD EPYC, Intel Xeon).", "rev-vdW-DF2 single point on a slab in our DFT code, with a search for lower electronic states, 6 runs (176 to 184 atoms): 63 to 9,043 s each on 16 vCPUs (AMD EPYC, Intel Xeon).", "a search for a fragment's poses with the learned potential PET-MAD (136 atoms): 1,127 s on 16 vCPUs (AMD EPYC).", "a search for a fragment's poses among spectators with the learned potential PET-MAD (184 atoms): 1,813 s on 16 vCPUs (Intel Xeon).", "r²SCAN+rVV10 single point on a slab in our DFT code, with a search for lower electronic states, 4 runs (176 to 184 atoms): 403 to 571 s each on 16 vCPUs (AMD EPYC, Intel Xeon).", "optB88-vdW single point on a slab in our DFT code, with a search for lower electronic states, 4 runs (176 to 184 atoms): 109 to 269 s each on 16 vCPUs (AMD EPYC, Intel Xeon).", "RPBE single point on a slab in our DFT code, with a search for lower electronic states, 4 runs (176 to 184 atoms): 63 to 296 s each on 16 vCPUs (AMD EPYC, Intel Xeon).", "rev-vdW-DF2 force constants of an adsorbate by finite differences in our DFT code, 2 runs (184 atoms): 1,237 to 1,398 s each on 16 vCPUs (Intel Xeon).", "rev-vdW-DF2 relaxation with a molecule's height held in our DFT code, with the learned potential PET-MAD choosing the steps, 2 runs (184 atoms): 392 to 913 s each on 16 vCPUs (Intel Xeon)."]}